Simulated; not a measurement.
{"formula": "Cs2Y2Bi2S", "space_group": "I4/mmm", "property": "band gap", "method": {"name": "HSE06, without phonons or spin–orbit coupling, but for the values that name the coupling", "program": "dft", "known_error": "In our tests HSE06 closed several narrow gaps, of up to 0.3 eV, and an optical one of 0.75 eV. A zero can also be false where the real crystal has a lower symmetry."}, "notes": ["The calculation keeps the crystal's symmetry, so it could miss a gap that needs orbitals or charges to order, or atoms to pair."], "values": {"band_gap_eV": 0.0, "band_gap_with_spin_orbit_eV": 0.0}, "structure": {"cell": {"a": 5.274, "c": 19.45}, "sites": [["Cs", "4e", 0, 0, 0.1828], ["Y", "4c", 0, 0.5, 0], ["Bi", "4e", 0, 0, 0.3949], ["S", "2a", 0, 0, 0]], "relaxed_in": "r²SCAN+rVV10", "starting_structure": "a guess, made by putting other elements into another crystal's structure, and relaxing or resizing it with learned potentials"}, "ground_state": {"method": "r²SCAN+rVV10", "program": "dft", "energy_above_hull_meV_per_atom": 0, "band_gap_eV": 0.0, "band_gap_with_spin_orbit_eV": 0.0, "magnetic_order": "none"}, "notes_on_the_results": {"notes": ["The valence and conduction bands overlap, by at least 0.34 eV.", "When HSE06 is made self-consistent with spin–orbit coupling, any gap is still under 0.05 eV.", "The remaining notes are on the crystal's structure and ground state.", "Spin–orbit coupling takes the ground state's density of states at the Fermi level from 0.28 to 0.11 per eV per atom."]}, "run_times": {"this_property": ["HSE06 single point with band energies (7 atoms, 75 k-points, bands at 9 k-points): 26 s on 16 vCPUs (Intel Xeon).", "HSE06+SOC single point with band energies (7 atoms, 75 k-points, bands at 3 k-points): 82 s on 16 vCPUs (AMD EPYC).", "Together these used 29 vCPU-minutes."]}}